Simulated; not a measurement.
{"step": "cyclo[CH2CH2CH2CHCHCH]* → chd* + H*", "abbreviations": {"chd": "1,3-cyclohexadiene, C6H8"}, "face": "Cu(111)", "about": "Part of a network of reactions for the thermal atomic layer deposition of Cu on itself. The slab was cut from the crystal at rev-vdW-DF2's lattice (a = 3.608 Å), and is 6.2 Å thick, with its lowest 50% of atoms held. In rev-vdW-DF2's tests of this slab with Cl, CO and an adatom, a finer k-mesh than the energies' moved an energy of adsorption by up to 0.02 eV (1.4%), a wider cell (where the site was the same) by 0.03 eV (2.2%), and more held layers by 0.04 eV (3.0%), where the percentages are of those energies' mean size.", "method": "Plane-wave PAW DFT in our DFT code. rev-vdW-DF2 made the structures and vibrations, from starts that learned potentials proposed, and r²SCAN+rVV10, optB88-vdW and RPBE are single points on those structures. optB88-vdW is close kin to rev-vdW-DF2, so their agreement shows little, and RPBE has no dispersion, so it binds large fragments too weakly. A star marks what is adsorbed. Each fragment is alone in its cell on a clean face, where a film that grows is crowded and rough. Energies are electronic, with no zero-point energy unless they say so. The slab is Cu64, with its lowest 32 atoms held, in a cell of 0.90 nm² by 25 Å, with a dipole correction. Its k-mesh is 2×2 shifted for structures and 4×4 shifted for energies, which are extrapolated from a Gaussian smearing of 0.2 eV. Each energy had a search for lower electronic states. rev-vdW-DF2's also tested for a magnet, and the other methods have spin only where it found one. Wavenumbers are with the slab held still, so by the reduced mass the stretch of a bond to one of its atoms is too low, by up to about half where that atom is much the lighter. Reactants and products are each at their lowest found, and apart, from runs that aren't among those timed here. Atoms count as bonded within 1.22 times the sum of their covalent radii plus 0.1 Å, and hollows of different stacking aren't told apart.", "search": "The learned potential PET-MAD began 18 scans and 40 guesses with the bonds half made, and refined the lowest, which it also tried at 24 other places. Another learned potential climbed from 32 copies of the lowest tops. DFT tried 4 of the lowest paths, and a lower one may exist. Moves between sites and conformers are taken to be faster than the step. One calculator jumped between all these structures, which is the likely cause of any warning on its trajectory's energy.", "known_errors": ["Against 15 barriers of small molecules on Ru, Rh, Ir and NiAl, derived from measurements (three are those of functionals that match molecular beams, one of them RPBE), the mean absolute error was 0.41 eV (46% of the mean size) in rev-vdW-DF2, 0.50 (55%) in r²SCAN+rVV10, 0.35 (39%) in optB88-vdW and 0.16 (18%) in RPBE. On average rev-vdW-DF2 put the 7 from the gas 0.56 eV (77%) too low, the 5 splittings on the surface 0.29 eV (31%) too low and the 3 recombinations 0.28 eV (22%) too high. In rev-vdW-DF2, 29 differences between them of over 0.2 eV (0.87 on average) were 58% off, and 86% had the right sign. So rev-vdW-DF2 missed our pass mark (0.2 eV and 25%, with differences under 50% off and 85% right in sign). RPBE met it. Trends between faces are barely tested. No measured case had a halogen, a precursor or a large ligand, or was on Mo or a silicide.", "A random 162 steps were searched again on PET-MAD alone, about three times as hard and from another seed. In rev-vdW-DF2 its top was over 0.1 eV lower (about 14% of a typical barrier) in 24, and that much higher in 11. Only 10 of the lower ones were converged saddles that lead to the products, and those were at most 0.5 eV lower.", "As a test of the program alone, VASP made r²SCAN+rVV10 single points on the same structures for 1099 steps of smaller fragments without spin. Its barriers differed from our DFT code's by a mean 0.004 eV (0.6% of their mean size), and by at most 0.03."], "outcome": "The top is a saddle that was converged on DFT's forces, with a negative curvature along its mode. DFT relaxations from its two sides gave the structures before and after it. Those could stop at 0.05 eV/Å, so either may be a shelf and no true minimum.", "top_above_the_reactants_eV": {"rev-vdW-DF2": 0.87, "r²SCAN+rVV10": 0.85, "optB88-vdW": 0.92, "RPBE": 0.95, "range": "0.10 eV, 11% of their mean size (0.07 eV without RPBE)"}, "reaction_energy_eV": {"rev-vdW-DF2": 0.3, "r²SCAN+rVV10": 0.28, "optB88-vdW": 0.29, "RPBE": 0.24, "range": "0.06 eV, 22% of their mean size (0.02 eV without RPBE)", "signs": "agree"}, "rates": {"about": "By transition-state theory, at kT/h over the highest in free energy of the top and the two sides, with no tunnelling, diffusion or count of equivalent paths. Where two fragments meet, a constant is per site, and is to be multiplied by both coverages. The adsorbate's atoms vibrate harmonically on a rigid slab, with imaginary modes and those under 50 cm⁻¹ raised to that, which understates the entropy of what is loosely bound.", "°C": [200, 300, 400], "forward": {"rev-vdW-DF2_zero_point_change_to_the_top_eV": -0.17, "rev-vdW-DF2_prefactor_over_the_top_at_300_°C_per_s": "1.5e+13", "log10_rate_constant_per_s": {"rev-vdW-DF2": [5.7, 7.1, 8.0], "r²SCAN+rVV10": [5.9, 7.2, 8.2], "optB88-vdW": [5.1, 6.6, 7.7], "RPBE": [4.8, 6.3, 7.4], "range": [1.1, 0.9, 0.8], "range_without_RPBE": [0.8, 0.6, 0.5]}}, "backward": {"rev-vdW-DF2_zero_point_change_to_the_top_eV": -0.04, "rev-vdW-DF2_prefactor_over_the_top_at_300_°C_per_s": "2.9e+12", "log10_rate_constant_per_s": {"rev-vdW-DF2": [6.8, 7.8, 8.5], "r²SCAN+rVV10": [6.8, 7.8, 8.5], "optB88-vdW": [6.1, 7.3, 8.1], "RPBE": [5.3, 6.6, 7.5], "range": [1.5, 1.2, 1.0], "range_without_RPBE": [0.7, 0.5, 0.4]}}}, "in_rev-vdW-DF2": {"apart": {"cyclo[CH2CH2CH2CHCHCH]*": "C to 1 Cu (×2)", "chd*": "C to 1 Cu", "H*": "H to 3 Cu"}, "along_the_path": {"before": {"eV_against_the_top_on_the_structures_mesh": -0.78, "parting_C5–H6_Å": 1.11, "bonded": "C to 1 Cu (×2)"}, "top": {"eV_against_the_top_on_the_structures_mesh": 0.0, "parting_C5–H6_Å": 1.63, "bonded": "C to 1 Cu (×2); H to 2 Cu"}, "after": {"eV_against_the_top_on_the_structures_mesh": -0.39, "parting_C5–H6_Å": 2.96, "bonded": "H to 3 Cu"}}, "at_the_top": {"bonds_to_the_slab_Å": {"C3–Cu(s)": [2.29], "H6–Cu(s)": [1.8, 1.83], "C14–Cu(s)": [2.27]}, "own_bonds_Å": {"C1–C3": 1.44, "C3–C5": 1.42, "C5–C8": 1.52, "C8–C11": 1.54, "C1–C14": 1.39, "C11–C14": 1.52}, "bader_charge_e": -0.25, "bader_charges_e": {"C1": -0.08, "C3": -0.12, "C5": -0.06, "C8": 0.05, "C11": 0.04, "C14": -0.11}, "work_function_eV": {"clean": 5.02, "with_it": 3.92}, "d_band_centre_of_the_bonded_atoms_when_clean_eV": -2.44, "largest_move_of_a_slab_atom_Å": 0.2, "wavenumbers_cm-1": "836i 56 62 72 137 160 181 216 350 500 515 528 691 724 743 778 816 876 905 933 950 972 996 1057 1060 1116 1142 1179 1216 1276 1306 1328 1380 1402 1409 1433 1480 2835 2896 2930 2973 3022 3047 3060 3070", "structure_Å": "C1 0.00 0.00 2.34; H2 -0.35 1.04 2.32; C3 1.42 -0.25 2.33; H4 2.11 0.59 2.40; C5 1.87 -1.58 2.52; H6 1.80 -2.40 1.11; H7 2.95 -1.71 2.69; C8 0.96 -2.53 3.28; H9 1.30 -3.57 3.16; H10 1.10 -2.27 4.34; C11 -0.53 -2.41 2.92; H12 -0.81 -3.19 2.18; H13 -1.13 -2.65 3.82; C14 -0.93 -1.03 2.44; H15 -1.98 -0.75 2.57; Cu(s) 1.82 -0.86 0.17; Cu(s) 3.07 -3.11 -0.01; Cu(s) -0.82 -0.86 0.18"}}, "run_times": ["a search for a fragment's poses with the learned potential PET-MAD (79 atoms): 941 s on 16 vCPUs (AMD EPYC).", "a search for a step's saddles with the learned potential PET-MAD (79 atoms): 1,023 s on 16 vCPUs (AMD EPYC).", "rev-vdW-DF2 search for a saddle and its ends in our DFT code, with the learned potential PET-MAD choosing the steps, 2 runs (79 atoms): 849 to 907 s each on 16 vCPUs (AMD EPYC, Intel Xeon).", "rev-vdW-DF2 relaxation of a slab in our DFT code (64 atoms): 33 s on 16 vCPUs (AMD EPYC).", "rev-vdW-DF2 single point on a slab in our DFT code, with a search for lower electronic states, 3 runs (64 to 79 atoms): 22 to 429 s each on 16 vCPUs (AMD EPYC).", "r²SCAN+rVV10 single point on a slab in our DFT code, with a search for lower electronic states, 2 runs (64 to 79 atoms): 210 to 283 s each on 16 vCPUs (AMD EPYC).", "optB88-vdW single point on a slab in our DFT code, with a search for lower electronic states, 2 runs (64 to 79 atoms): 73 to 84 s each on 16 vCPUs (AMD EPYC, Intel Xeon).", "RPBE single point on a slab in our DFT code, with a search for lower electronic states, 2 runs (64 to 79 atoms): 50 to 70 s each on 16 vCPUs (AMD EPYC).", "searches for saddles and their ends with a learned potential, and not DFT (79 atoms): 18 s on one shared H100.", "rev-vdW-DF2 force constants of an adsorbate by finite differences in our DFT code, 3 runs (79 atoms): 512 to 1,279 s each on 16 vCPUs (AMD EPYC, Intel Xeon)."]}